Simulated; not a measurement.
{"formula": "LaMgSn", "space_group": "P6_3/mmc", "property": "Bader charges", "method": {"name": "r²SCAN, with Bader's analysis of the density", "program": "our DFT code", "known_error": "In our tests on over 100 crystals, our DFT code's and VASP's mean charges of an element differed by 0.01 e in the median, and by about 0.3 e at most, in perchlorates, where our DFT code's match a calculation with all the electrons."}, "notes": ["A Bader charge is not an oxidation state: in a salt it's usually smaller, and in an alloy it also counts how the atoms share the space.", "Our own script averages the atoms' charges, and gives any maximum of the density on a bond between two like atoms of a non-metal or metalloid to those atoms.", "Electrons between the atoms, as in an electride, count as an atom's unless the density has a maximum there.", "The values leave out spin–orbit coupling."], "caution": "The crystal's structure or ground state is in some doubt; see the notes after the results.", "structure": {"cell": {"a": 4.984, "c": 7.768}, "sites": [["La", "2a", 0, 0, 0], ["Mg", "2c", "1/3", "2/3", 0.25], ["Sn", "2d", "1/3", "2/3", 0.75]], "relaxed_in": "r²SCAN", "starting_structure": "a calculated one from the Alexandria database"}, "values": {"mean_charges_e": {"La": 1.17, "Mg": 1.31, "Sn": -2.47}, "mean_basin_volumes_Å3": {"La": 26.5, "Mg": 9.5, "Sn": 47.5}}, "ground_state": {"method": "r²SCAN", "program": "our DFT code", "energy_above_hull_meV_per_atom": 39, "magnetic_order": "ferromagnetic", "kind_of_order_is_decided_in_this_method": false}, "notes_on_the_results": {"notes": ["The remaining notes are on the crystal's structure and ground state.", "The crystal lies 39 meV per atom above another structure of this formula, one built by analogy with a form of PrMgSn, in space group I4/mmm.", "The magnetic order is undecided, since the lowest states are too close to rank with confidence. DFT often gives a metal weak moments that the real one lacks, so this one's may not be real."]}, "run_times": {"this_property": ["Our DFT code, r²SCAN single point with Bader charges (6 atoms, 700 k-points, spin-polarised): 72 s on 4 vCPUs (Intel Xeon)."]}}